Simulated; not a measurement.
{"formula": "InGa2N3", "space_group": "Cmc2_1", "property": "point defect", "of": {"defect": "Mg on In's site"}, "method": {"name": "r²SCAN supercell at one k-point, searched from several starting structures in PBEsol, relaxed in VASP, given its energies by single points in our DFT code, corrected for its size, and set against HSE06's band edges", "program": "VASP 6.6.1 for the supercells' structures, with our DFT code for their energies, our DFT code for the band edges and the permittivity, and pydefect 0.10.1 for the correction", "known_error": "Twenty-four acceptors' levels were 0.26 eV from measured ones on average, and mostly too deep; formation energies were 0.5 eV off for Schottky and Frenkel pairs, nearly all in halides, and a like calculation of neutral oxygen vacancies was 0.8 eV off. All those tests but the oxygen vacancies' had VASP's energies for the supercells, and not our DFT code's. The cells weren't relaxed again in our DFT code, which would usually change the energies only slightly."}, "notes": ["Charges from +1 to −1 were calculated, in a supercell of 72 atoms whose images lie 9.9 Å apart. There, at one mean-value k-point, away from Γ, VASP relaxed ten defect structures with PBEsol, and then, with r²SCAN, the best at each charge that the defect held. A relaxation stops, often at its first step in the second functional, once it is predicted to gain under 4 meV more in the first or 8 meV in the second, and that gain is counted. One that runs out of steps may have up to 50 meV left. The size correction (after Kumagai and Oba) uses a static permittivity of 10.6 to 12.0 by axis.", "Only the nearest neighbours are listed, so longer bonds may be left out.", "The remaining notes are on the crystal's structure and ground state.", "The gap in r²SCAN is typically 20 to 30% too narrow, by our tests."], "caution": "Some of these results are doubtful; see the notes after them.", "structure": {"cell": {"a": 9.919, "b": 5.72, "c": 5.335}, "sites": [["In", "4a", 0, 0.1751, 0], ["Ga", "8b", 0.1705, 0.3366, 0.4968], ["N", "4a", 0, 0.1926, 0.5935], ["N", "8b", 0.1804, 0.3467, 0.1304]], "relaxed_in": "r²SCAN", "starting_structure": "a calculated one from the Materials Project"}, "values": {"host_band_gap_eV": 2.16, "stable_charges": [0, -1], "transition_levels": [{"charges": "0/-1", "above_valence_band_eV": 0.09, "below_conduction_band_eV": 2.07, "kind": "shallow acceptor"}], "formation_energy_with_fermi_level_at_valence_band_top_eV": {"0": 1.87, "-1": 1.96}, "formation_energy_with_fermi_level_in_mid_gap_eV": 0.88, "growth_for_these_energies": {"chemical_potentials_from_elements_at_0_K_eV": {"Mg": -1.4, "In": 0.0}, "in_equilibrium_with": ["the phases into which the crystal would decompose, in its place", "elemental In", "solid InN from the Materials Project", "solid Mg₃N₂ from the Materials Project"]}}, "ground_state": {"method": "r²SCAN", "program": "our DFT code", "energy_above_hull_meV_per_atom": 12, "magnetic_order": "none"}, "notes_on_the_results": {"notes": ["Aligned by the mean electrostatic potential, HSE06's valence-band top lies 0.53 eV below r²SCAN's, and its conduction-band bottom 0.23 eV above r²SCAN's, whose gap is 1.40 eV with the supercell's settings. Unless it is said below, a deep level stays put while those edges move, so its depth changes by that edge's shift.", "The formation energies and levels are from single points in our DFT code with r²SCAN, at the same k-point, on the structures that VASP relaxed: the perfect cell's and the defect's at charges of +1 and −1. The elements' energies are our DFT code's too, as the chemical potentials are. The structures, the spins, the orbitals that decide which states count and the band masses are VASP's. So are r²SCAN's own gap and band edges above.", "The level (0/−1) is shallow: no deeper state of its hole was found by a search that began in PBEsol, and a hydrogen-like model with a calculated band mass of 0.79 free-electron masses binds it by roughly 0.088 eV.", "At a charge of −1, it has 4 N at 2.10 Å, where In had 4 N at 2.16 Å.", "By these energies the crystal can't form from N₂ at 1000 K and 1 bar (−1.03 eV for N), so, of the growths that its competing phases allow, the one that needs the least of that gas is taken, whether or not it is the best. These energies put the crystal 12 meV per atom above its competing phases of other formulas, which is within the functional's error, so it is taken as level with them, which narrows the chemical potentials' range or fixes them.", "With the Fermi level at the valence-band top, the formation energy is 3.53 eV at a charge of +1. By these runs that charge is never stable, and in a larger cell the defect may not keep it.", "With the Fermi level less than 0.21 eV below the conduction-band bottom its energy is below zero, so it would form until it had pushed the Fermi level back."]}, "run_times": {"this_property": ["Our DFT code, r²SCAN single point, 4 runs: from 5 s (12 atoms, 72 k-points) to 29 s (72 atoms, 1 k-point, charged cell) on 4 vCPUs (Intel Xeon), summing to 85 s.", "Our DFT code, HSE06 single point (12 atoms, 90 k-points): 46 s on 16 vCPUs (AMD EPYC).", "Our DFT code, r²SCAN single point with band energies (12 atoms, 150 k-points, bands at 4 k-points): 10 s on 4 vCPUs (AMD EPYC 9R45).", "Our DFT code, r²SCAN DFPT Γ-point phonons, permittivity and Born charges with their ground state (12 atoms, 144 k-points, 576-point k-mesh for the density and further k-points of its own for the field's response): 6.2 min on 4 vCPUs (AMD EPYC).", "pydefect, finite-size charge corrections, 12 runs: 2 to 4 s each on 4 vCPUs (AMD EPYC), summing to 35 s.", "Its runs, timed or not, include those on the perfect crystal, and any on an element, but not those behind its hull of competing phases."]}}